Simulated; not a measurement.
{"formula": "Ti2VPd9", "space_group": "P4/mmm", "property": "relaxed structure and formation energy", "method": {"name": "r²SCAN", "program": "dft", "known_error": "On magnetic metals in our tests, it missed measured formation enthalpies by 0.08 eV per atom and volumes by 2% on average. Its competing phases and elements may have used any of our builds. Put on one zero, their energies agreed within 0.13 meV per atom in nine of ten, but about one magnetic run in fifty ended in another state."}, "notes": ["A learned potential took the relaxation's first steps, and DFT finished it. No distortion of lower symmetry was looked for, except any that an order of spins or orbitals brings, so the crystal may be unstable against one.", "The hull is built from a list of measured and predicted phases of these elements, in the same method. Most of those were relaxed by a learned potential and then loosely by DFT, which in a few left the potential's cell as it was.", "In our tests the cohesive energies of 22 transition metals missed by 0.4 eV per atom on average, and a compound carries its elements' errors in proportion.", "The states at the Fermi level are averaged over about 0.1 eV.", "A label such as Pd1 counts that element's sites, in the structure's order.", "The formation energy is relative to ω-Ti (lower in r²SCAN than its usual form), bcc V and fcc Pd (ferromagnetic in r²SCAN, unlike the real metal; the moments lower that metal by about 10 meV per Pd atom).", "Our list of phases has no other structure of this formula, so none was compared.", "r²SCAN can give a metal moments that are too large, or that the real one lacks, and can choose the wrong order."], "caution": "Some of these results are doubtful; see the notes after them.", "values": {"formation_energy_eV_per_atom": -0.532, "energy_above_hull_meV_per_atom": 0, "cohesive_energy_eV_per_atom": 4.78, "band_gap_eV": 0.0, "states_at_fermi_level_per_eV_per_atom": 0.26, "unenhanced_sommerfeld_coefficient_mJ_per_K2_per_mol_of_atoms": 0.62, "density_g_per_cm3": 10.37, "volume_Å3_per_atom": 14.73, "magnetic_order": "antiferromagnetic", "kind_of_order_is_decided_in_this_method": false, "net_moment_μB_per_formula_unit": 0.0, "dimensions_of_bonding": 3, "is_polar": false, "nearest_neighbours_Å": {"Ti–Pd": 2.72, "Pd–Pd": 2.74, "V–Pd": 2.75}, "neighbours": {"Ti": "12 Pd (4 at 2.72, 4 at 2.75 and 4 at 2.77 Å) [cuboctahedron]", "V": "12 Pd (4 at 2.75 and 8 at 2.77 Å) [cuboctahedron]", "Pd1": "4 V at 2.75 Å and 8 Pd at 2.77 Å [cuboctahedron]", "Pd2": "8 Pd at 2.75 Å and 4 Ti at 2.77 Å [cuboctahedron]", "Pd3": "8 Pd (4 at 2.74 and 4 at 2.75 Å) and 4 Ti at 2.75 Å [cuboctahedron]", "Pd4": "2 Ti at 2.72 Å, 8 Pd (2 at 2.74, 4 at 2.75 and 2 at 2.77 Å) and 2 V at 2.77 Å [cuboctahedron]"}, "shortest_distances_of_other_pairs_Å": {"Ti–V": 3.87, "Ti–Ti": 3.89, "V–V": 3.89}, "lowest_mixture_of_other_formulas": [{"formula": "TiPd3", "space_group": "P6_3/mmc", "share_of_atoms": 0.667, "formation_energy_eV_per_atom": -0.658, "structure_is_from": "the Materials Project"}, {"formula": "VPd3", "space_group": "I4/mmm", "share_of_atoms": 0.333, "formation_energy_eV_per_atom": -0.278, "structure_is_from": "the Materials Project"}], "energy_above_that_mixture_meV_per_atom": -1}, "structure": {"cell": {"a": 3.892, "c": 11.674}, "sites": [["Ti", "2g", 0, 0, 0.3314], ["V", "1a", 0, 0, 0], ["Pd", "1c", 0.5, 0.5, 0], ["Pd", "2e", 0, 0.5, 0.5], ["Pd", "2h", 0.5, 0.5, 0.3341], ["Pd", "4i", 0, 0.5, 0.1684]], "relaxed_in": "r²SCAN", "before_relaxation": {"source": "a calculated one from the Alexandria database", "space_group": "P4/mmm", "cell": {"a": 3.919, "c": 11.775}, "sites": [["Ti", "2g", 0, 0, 0.3315], ["V", "1a", 0, 0, 0], ["Pd", "1c", 0.5, 0.5, 0], ["Pd", "2e", 0, 0.5, 0.5], ["Pd", "2h", 0.5, 0.5, 0.3337], ["Pd", "4i", 0, 0.5, 0.1676]]}}, "notes_on_the_results": {"notes": ["The magnetic order is undecided, since the lowest states are too close to rank with confidence."]}, "run_times": {"relaxation_and_ground_state": ["The learned potential PET-OMat, first guess at the structure, which DFT may not use (12 atoms): 10 s on 4 vCPUs (AMD EPYC).", "r²SCAN single point, 3 runs (12 atoms): from 22 s (256 k-points, light settings) to 48 s (256 k-points, spin-polarised, light settings) on 4 vCPUs (Intel Xeon), summing to 97 s.", "r²SCAN single point, 9 runs (spin-polarised): from 18 s (12 atoms, 486 k-points) to 2.9 min (24 atoms, 324 k-points) on 16 vCPUs (Intel Xeon), summing to 8.2 min.", "r²SCAN relaxation (12 atoms, 200 k-points, spin-polarised, 6 steps): 35 s on 16 vCPUs (Intel Xeon).", "r²SCAN single point with band energies (24 atoms, 324 k-points, bands at 77 k-points, spin-polarised): 86 s on 16 vCPUs (Intel Xeon).", "Together these used 2.9 vCPU-hours."]}}